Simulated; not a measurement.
{"formula": "Ba3Ti4Ta4O21", "space_group": "C2/c", "property": "spin–orbit splittings at the band edges", "method": {"name": "r²SCAN with spin–orbit coupling", "program": "dft", "known_error": "In our tests on 11 semiconductors with no atom heavier than tellurium, r²SCAN's split-off energies were typically 5% under the measured ones (in Carrier and Wei, arXiv:cond-mat/0403409), while its gaps are usually too narrow, and its spin splittings have had only one test against measurement (Sakano et al., arXiv:1205.3005)."}, "notes": ["The bands, and so the gap, were made self-consistent with spin–orbit coupling, with no atom moved.", "The crystal has an inversion, which with time reversal keeps every level twofold, so no band's spins are split.", "The remaining notes are on the crystal's structure and ground state.", "The gap in r²SCAN is typically 20 to 30% too narrow, by our tests."], "values": {"r²SCAN_gap_without_the_coupling_eV": 2.73, "r²SCAN_gap_with_the_coupling_eV": 2.73, "valence_top_at": "Γ", "conduction_bottom_at": "Γ", "valence_spin_splitting_meV": 0, "valence_spin_splitting_coefficient_α_eV_Å": 0, "conduction_spin_splitting_meV": 0, "conduction_spin_splitting_coefficient_α_eV_Å": 0}, "structure": {"cell": {"a": 15.644, "b": 9.068, "c": 11.791, "beta": 90.06}, "sites": [["Ba", "4e", 0, 0.0904, 0.25], ["Ba", "8f", 0.2, 0.2953, 0.7503], ["Ti", "8f", -0.0001, 0.2536, 0.9038], ["Ti", "8f", 0.1228, 0.3751, 0.4067], ["Ta", "8f", 0.1194, 0.3785, 0.0931], ["Ta", "8f", 0.1657, 0.0042, 0.4997], ["O", "4e", 0, 0.7093, 0.25], ["O", "8f", -0.0002, 0.2946, 0.4263], ["O", "8f", 0.0833, 0.1029, 0.902], ["O", "8f", 0.0857, 0.1044, 0.6019], ["O", "8f", 0.1013, 0.3991, 0.5732], ["O", "8f", 0.101, 0.3982, 0.9253], ["O", "8f", 0.1008, 0.3993, 0.2519], ["O", "8f", 0.1557, 0.1744, 0.3976], ["O", "8f", 0.1579, 0.1739, 0.1011], ["O", "8f", 0.2395, 0.426, 0.4023], ["O", "8f", 0.2413, 0.4272, 0.1013]], "relaxed_in": "r²SCAN", "starting_structure": "a calculated one from the Materials Project"}, "ground_state": {"method": "r²SCAN", "program": "dft", "energy_above_hull_meV_per_atom": 0, "magnetic_order": "none"}, "notes_on_the_results": {"notes": ["Without the coupling, neither edge is a threefold level that lies clear of the other bands, so no split-off energy is given."]}, "run_times": {"this_property": ["r²SCAN+SOC single point with band energies (64 atoms, 18 k-points, with a search for the band edges over many further k-points): 2.1 min on 16 vCPUs (Intel Xeon)."]}}